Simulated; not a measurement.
{"formula": "La4AsP2O", "space_group": "Cmcm", "property": "optical response and colour of a metal", "method": {"name": "r²SCAN+rVV10", "program": "dft", "known_error": "In our tests on 21 metals, its reflectance near 633 nm missed the measured one by 4 percentage points in the median, but by 19 to 28 in copper, TiN and AuAl₂, and in an earlier test by 38 in VN."}, "notes": ["The spectrum is that of independent particles, without local fields or spin–orbit coupling. The free electrons' damping isn't calculated, but taken as 0.1 eV. The transitions between bands are smeared by 0.1 eV, and their lifetimes, which would smooth peaks and dips, are left out.", "A reflectance is a flat surface's at normal incidence, and the colour is that of its mirror reflection in daylight. They and ε are means over polarisations. The film is free-standing and has that mean ε, and the sunlight is AM1.5G. The sphere is far smaller than the wavelength, and a value for a range is a mean over photon energy.", "r²SCAN+rVV10 misplaces the f levels of La, so the transitions from or to them are unreliable.", "The lowest plasmon is taken as the first energy at which ε₁ rises through zero with an ε₂ under 2, or under 5 if that zero is sharp. The strongest peak of energy loss can lie far higher. Over 8 eV ε₁ often grazes zero, so the plasmon can be many eV wide, and another zero could have counted. Its energy hasn't been tested against measurement."], "values": {"unscreened_plasma_energy_of_free_electrons_eV": 2.11, "least_unscreened_plasma_energy_over_polarisations_eV": 0.91, "polarisation_of_plasmon_and_onset": "along a", "lowest_plasmon_eV": 12.52, "interband_onset_eV": null, "reflectance_percent": {"450 nm": 31, "550 nm": 32, "633 nm": 30, "650 nm": 30}, "permittivity_at_633_nm": {"ε1": 9.5, "ε2": 5.5}, "interband_ε2": {"0.5 eV": 13, "0.75 eV": 6.9, "1 eV": 2.5, "1.25 eV": 2.9, "1.5 eV": 2.8, "2 eV": 5.6, "3 eV": 7.5, "5 eV": 6.4}, "colour_CIELAB": {"L*": 63, "a*": -2, "b*": 1, "C*": 2}, "sunlight_absorbed_by_an_opaque_piece_percent": 69, "daylight_through_a_10_nm_film_percent": 48, "width_of_hyperbolic_range_eV": 0.03, "absorption_of_a_small_sphere_in_water_um2_per_um3": {"400 to 700 nm": 9.1, "700 to 1350 nm": 5.6}, "mean_interband_ε2_from_800_to_2500_nm": 5.0}, "structure": {"cell": {"a": 4.206, "b": 13.729, "c": 14.683}, "sites": [["La", "4a", 0, 0, 0], ["La", "4c", 0, 0.4329, 0.25], ["La", "8f", 0, 0.2693, 0.6259], ["As", "4c", 0, 0.1079, 0.25], ["P", "8f", 0, 0.3642, 0.0577], ["O", "4c", 0, 0.8403, 0.25]], "relaxed_in": "r²SCAN+rVV10", "starting_structure": "a calculated one from the Alexandria database"}, "ground_state": {"method": "r²SCAN+rVV10", "program": "dft", "energy_above_hull_meV_per_atom": 50, "magnetic_order": "none"}, "notes_on_the_results": {"notes": ["The free electrons' plasma energy is 2.11 eV (2.8 along a, 2.1 along b and 0.9 along c). The plasmon is given for light polarised along a, where the crystal conducts best. That polarisation's ε₁ first rises through zero at 1.02 eV, but with an ε₂ of 3.4 that is too damped to count as a plasmon. With such a loss a zero counts only if its width is under a fifth of its energy, and this one's width is 0.30 eV, which depends on the assumed damping. The lowest zero that is sharp, or has little loss, is the plasmon at 12.52 eV.", "Up to 8 eV, the mean ε₂ of the transitions between bands has local peaks of 10 at 3.5 eV and 7.1 at 6.8 eV. For light polarised along a, the ε₂ of the transitions between bands is already over 1 at 0.3 eV, the lowest energy that is looked at, so no onset is given. A clear window, in which it stays under 1 just above the plasmon, is looked for only where the plasmon lies under 5 eV.", "At 633 nm, depending on the polarisation, it reflects 27% along a, 29% along b and 34% along c, a contrast of 7 points.", "Between 0.5 and 5 eV, a small sphere of it in water absorbs with its most prominent peak at 0.92 eV, where its cross-section for each volume is 15 μm² per μm³ and ε is −2.3 + 4.0i for the polarisation that absorbs most. By 5 eV that cross-section has risen further, to 56. The sphere's plasmon needs ε₁ near −3.5 and a small ε₂.", "From 0.3 eV, the lowest energy that is looked at, to 1.02 eV, ε₁ is negative for one polarisation and positive for another, and that is the widest of several such stretches. But to count as hyperbolic it has to be larger in size than ε₂ in both, and no such range is 0.05 eV wide. Within that stretch it comes nearest at 0.57 eV, where ε is −13 + 12i along a, −12 + 24i along b and 7.7 + 7.5i along c."]}, "run_times": {"this_property": ["r²SCAN+rVV10 single point with independent-particle optics (16 atoms, 180 k-points, 289 bands, k·p interpolation between the k-points): 90 s on 16 vCPUs (AMD EPYC)."]}}